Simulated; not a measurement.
{"formula": "Cu2MgIn2S5", "space_group": "Cm", "property": "band gap", "method": {"name": "HSE06, without phonons or spin–orbit coupling, but for the values that name the coupling", "program": "dft", "known_error": "In our tests on 80 compounds of Cu or Ag, HSE06 missed the measured gap by 0.35 eV on average, and was usually too narrow."}, "notes": ["Coordinates of k are in the reciprocal axes of the conventional cell."], "values": {"band_gap_eV": 1.26, "gap_type": "direct", "valence_top_at": "Γ", "conduction_bottom_at": "Γ", "least_direct_gap_eV": 1.26, "band_gap_with_spin_orbit_eV": 1.25}, "structure": {"cell": {"a": 20.493, "b": 3.955, "c": 5.513, "beta": 105.53}, "sites": [["Cu", "2a", 0, 0, 0], ["Cu", "2a", 0.1955, 0, 0.1992], ["Mg", "2a", 0.4038, 0, 0.4138], ["In", "2a", 0.5959, 0, 0.6058], ["In", "2a", 0.7974, 0, 0.8161], ["S", "2a", 0.0982, 0, 0.3319], ["S", "2a", 0.2945, 0, 0.5333], ["S", "2a", 0.4983, 0, 0.7833], ["S", "2a", 0.6974, 0, 0.9842], ["S", "2a", 0.9038, 0, 0.1547]], "relaxed_in": "r²SCAN", "starting_structure": "a calculated one, made by putting other elements into a structure from the Materials Project or the Crystallography Open Database and relaxing it with the learned potential PET-OMat"}, "ground_state": {"method": "r²SCAN", "program": "dft", "energy_above_hull_meV_per_atom": 23, "band_gap_eV": 0.42, "magnetic_order": "none"}, "notes_on_the_results": {"notes": ["The valence bands are as high at the zone-boundary point k = (1, 0, 0), to within 0.01 eV.", "The gap with spin–orbit coupling is HSE06's, less the 0.01 eV that the coupling takes from the gap in r²SCAN on this structure."]}, "run_times": {"this_property": ["HSE06 single point (10 atoms, 100 k-points): 1.9 min on 16 vCPUs (AMD EPYC).", "r²SCAN+SOC single point with band energies (10 atoms, 80 k-points, with a search for the band edges): 83 s on 16 vCPUs (AMD EPYC).", "Together these used 53 vCPU-minutes.", "Of these, the runs added for a study of the band edges with spin–orbit coupling used 22 vCPU-minutes."]}}